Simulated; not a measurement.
{"formula": "MnIr5", "space_group": "Amm2", "property": "relaxed structure and formation energy", "method": {"name": "r²SCAN", "program": "dft", "known_error": "On magnetic metals in our tests, it missed measured formation enthalpies by 0.08 eV per atom and volumes by 2% on average. Its competing phases and elements may have used any of our builds. Put on one zero, their energies agreed within 0.13 meV per atom in nine of ten, but about one magnetic run in fifty ended in another state."}, "notes": ["A learned potential took the relaxation's first steps, and DFT finished it. No distortion of lower symmetry was looked for, except any that an order of spins or orbitals brings, so the crystal may be unstable against one.", "The values with spin–orbit coupling rest on a further run, with no atom moved and the spins started along c. All the others leave it out.", "The hull is built from a list of measured and predicted phases of these elements, in the same method. Most of those were relaxed by a learned potential and then loosely by DFT, which in a few left the potential's cell as it was.", "In our tests the cohesive energies of 22 transition metals missed by 0.4 eV per atom on average, and a compound carries its elements' errors in proportion.", "The states at the Fermi level are averaged over about 0.1 eV.", "A label such as Ir1 counts that element's sites, in the structure's order.", "The formation energy is relative to antiferromagnetic δ-Mn (lower in r²SCAN than its usual form) and fcc Ir.", "r²SCAN can give a metal moments that are too large, or that the real one lacks, and can choose the wrong order."], "values": {"formation_energy_eV_per_atom": -0.104, "energy_above_hull_meV_per_atom": 76, "cohesive_energy_eV_per_atom": 6.58, "band_gap_eV": 0.0, "states_at_fermi_level_per_eV_per_atom": 0.96, "unenhanced_sommerfeld_coefficient_mJ_per_K2_per_mol_of_atoms": 2.26, "density_g_per_cm3": 20.01, "volume_Å3_per_atom": 14.05, "magnetic_order": "antiferromagnetic", "kind_of_order_is_decided_in_this_method": true, "net_moment_μB_per_formula_unit": 0.0, "formation_energy_with_spin_orbit_eV_per_atom": -0.108, "band_gap_with_spin_orbit_eV": 0.0, "states_at_fermi_level_with_spin_orbit_per_eV_per_atom": 1.01, "dimensions_of_bonding": 3, "is_polar": true, "nearest_neighbours_Å": {"Ir–Ir": 2.68, "Mn–Ir": 2.69}, "neighbours": {"Mn": "10 Ir (8 at 2.69 and 2 at 2.70 Å) and 2 Mn at 2.73 Å [anticuboctahedron]", "Ir1": "10 Ir (6 at 2.69, 2 at 2.73 and 2 at 2.78 Å) and 2 Mn at 2.70 Å [anticuboctahedron]", "Ir2": "10 Ir (4 at 2.68, 4 at 2.73 and 2 at 2.78 Å) and 2 Mn at 2.69 Å [anticuboctahedron]", "Ir3": "10 Ir at 2.68 to 2.76 Å and 2 Mn at 2.69 Å [anticuboctahedron]", "Ir4": "4 Mn at 2.69 Å and 8 Ir (4 at 2.69, 2 at 2.72 and 2 at 2.73 Å) [anticuboctahedron]", "Ir5": "12 Ir at 2.69 to 2.76 Å [anticuboctahedron]"}, "lowest_mixture_of_other_formulas": [{"formula": "MnIr7", "space_group": "Fm-3m", "share_of_atoms": 0.889, "formation_energy_eV_per_atom": -0.144, "structure_is_from": "Alexandria"}, {"formula": "MnIr", "space_group": "P4/mmm", "share_of_atoms": 0.111, "formation_energy_eV_per_atom": -0.471, "structure_is_by_analogy": true}], "energy_above_that_mixture_meV_per_atom": 76}, "structure": {"cell": {"a": 4.37, "b": 2.732, "c": 14.127}, "sites": [["Mn", "2a", 0, 0, 0], ["Ir", "2a", 0, 0, 0.3354], ["Ir", "2a", 0, 0, 0.6638], ["Ir", "2b", 0.5, 0, 0.1106], ["Ir", "2b", 0.5, 0, 0.4466], ["Ir", "2b", 0.5, 0, 0.78]], "relaxed_in": "r²SCAN", "before_relaxation": {"source": "a calculated one from the Alexandria database", "space_group": "Amm2", "cell": {"a": 4.382, "b": 2.755, "c": 14.156}, "sites": [["Mn", "2a", 0, 0, 0], ["Ir", "2a", 0, 0, 0.3351], ["Ir", "2a", 0, 0, 0.6612], ["Ir", "2b", 0.5, 0, 0.1079], ["Ir", "2b", 0.5, 0, 0.4457], ["Ir", "2b", 0.5, 0, 0.7778]]}}, "notes_on_the_results": {"notes": ["Another structure of this formula, one from Alexandria in space group P2/m, lies 58 meV per atom below the crystal. That structure has a formation energy of −0.163 eV per atom and 14.1 Å³ per atom, and is listed with 6 atoms in its primitive cell. On its own mesh of k-points, that structure's gap is zero in r²SCAN."]}, "run_times": {"relaxation_and_ground_state": ["The learned potential PET-OMat, first guess at the structure, which DFT may not use (6 atoms): 9 s on 4 vCPUs (AMD EPYC).", "r²SCAN single point, 2 runs (6 atoms, spin-polarised): 23 s (120 k-points) and 42 s (360 k-points, light settings) on 4 vCPUs (AMD EPYC).", "r²SCAN relaxation, 3 runs (spin-polarised): from 17 s (6 atoms, 450 k-points, 6 steps) to 31 s (12 atoms, 245 k-points, 5 steps) on 16 vCPUs (AMD EPYC), summing to 72 s.", "r²SCAN single point, 9 runs (spin-polarised): from 15 s (6 atoms, 400 k-points, light settings) to 55 s (6 atoms, 1,080 k-points) on 4 vCPUs (AMD EPYC), summing to 4.3 min.", "r²SCAN single point, 6 runs (spin-polarised): from 14 s (12 atoms, 200 k-points, light settings) to 47 s (24 atoms, 160 k-points, light settings) on 16 vCPUs (AMD EPYC), summing to 2.9 min.", "r²SCAN single point with band energies (12 atoms, 540 k-points, bands at 366 k-points, spin-polarised): 72 s on 16 vCPUs (AMD EPYC).", "r²SCAN single point with density of states (12 atoms, 120 k-points, 960-point k-mesh for the density of states, spin-polarised): 39 s on 16 vCPUs (AMD EPYC).", "r²SCAN+SOC single point with density of states (12 atoms, 120 k-points, 960-point k-mesh for the density of states): 1.7 min on 16 vCPUs (AMD EPYC).", "Together these used 2.4 vCPU-hours."]}}